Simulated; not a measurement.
{"formula": "ZrTe5", "space_group": "Cmcm", "property": "phonon-limited electrical resistivity", "method": {"name": "An attempt at harmonic phonons and their coupling to the electrons by linear response in PBEsol, with spin–orbit coupling", "program": "dft", "known_error": "In our tests on 16 heavy metals it gave 0.6 to 1.3 times the measured resistivities, and typically 0.85 times."}, "notes": ["It's in PBEsol since we don't run r²SCAN's linear response with spin–orbit coupling."], "caution": "Some of these results are doubtful; see the notes after them.", "structure": {"cell": {"a": 4.022, "b": 14.792, "c": 13.675}, "sites": [["Zr", "4c", 0, 0.1821, 0.25], ["Te", "4c", 0, 0.8324, 0.25], ["Te", "8f", 0, 0.2888, 0.0656], ["Te", "8f", 0, 0.4319, 0.6493]], "relaxed_in": "r²SCAN+rVV10", "starting_structure": "a calculated one from the Materials Project"}, "values": {"resistivity_300K_microohm_cm": null}, "ground_state": {"method": "r²SCAN+rVV10", "program": "dft", "energy_above_hull_meV_per_atom": 0, "magnetic_order": "none"}, "notes_on_the_results": {"notes": ["No value is given. On its mesh of k-points, and without spin–orbit coupling, PBEsol gives it a gap of about 0.1 eV, so the linear response wasn't started. The crystal may be a semiconductor, or a semimetal whose small pockets that mesh misses.", "The run wasn't on the structure given, but on the one to which it relaxes again in PBEsol without dispersion forces or spin–orbit coupling.", "The remaining notes are on the crystal's structure and ground state.", "The ground state's bands, in r²SCAN+rVV10, touch or overlap only slightly, and that functional can close a real gap."]}, "run_times": {"this_property": ["PBEsol single point, 2 runs (12 atoms): 13 s (96 k-points) and 17 s (24 k-points) on 4 vCPUs.", "PBEsol relaxation, 2 runs (12 atoms, 96 k-points): 10 s (2 steps) and 28 s (9 steps) on 16 vCPUs (Intel Xeon).", "Together these used 12 vCPU-minutes."]}}